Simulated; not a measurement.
{"formula": "LiNi2O4", "space_group": "Imma", "property": "relaxed structure and formation energy", "method": {"name": "r²SCAN+U (U = 2.4 eV on Ni)", "program": "dft", "known_error": "On oxides and halides with a U in our tests, it missed measured formation enthalpies by 0.03 eV per atom and volumes by 1% on average. Its competing phases and elements may have used any of our builds. Put on one zero, their energies agreed within 0.13 meV per atom in nine of ten, but about one magnetic run in fifty ended in another state."}, "notes": ["A learned potential took the relaxation's first steps, and DFT finished it. No distortion of lower symmetry was looked for, except any that an order of spins or orbitals brings, so the crystal may be unstable against one.", "The hull is built from a list of measured and predicted phases of these elements, in the same method. Most of those were relaxed by a learned potential and then loosely by DFT, which in a few left the potential's cell as it was.", "The energies of the metals with a U, and of O₂, F₂ and Cl₂, each have a shift that is fitted to measured formation enthalpies.", "A label such as Ni1 counts that element's sites, in the structure's order.", "The formation energy is relative to bcc Li, Ni's fitted energy and O₂'s fitted energy.", "The relaxed crystal is itself among the listed phases, one from the Materials Project.", "In our tests on oxides, the gap in r²SCAN with a U missed measured ones by 0.5 eV on average, and was about as often too wide as too narrow.", "r²SCAN+U can choose the wrong magnetic order, or give one to a crystal that really has none."], "caution": "Some of these results are doubtful; see the notes after them.", "values": {"formation_energy_eV_per_atom": -1.23, "energy_above_hull_meV_per_atom": 0, "band_gap_eV": 0.45, "gap_is_direct": false, "least_direct_gap_eV": 0.85, "density_g_per_cm3": 4.84, "volume_Å3_per_atom": 9.23, "magnetic_order": "ferromagnetic", "kind_of_order_is_decided_in_this_method": true, "net_moment_μB_per_formula_unit": 1.0, "dimensions_of_bonding": 3, "is_polar": false, "nearest_neighbours_Å": {"Ni–O": 1.86, "Li–O": 1.92}, "neighbours": {"Li": "4 O (2 at 1.92 and 2 at 1.93 Å) [LiO₄ tetrahedron]", "Ni1": "6 O (4 at 1.86 and 2 at 1.87 Å) [NiO₆ octahedron, angles 83 to 97°]", "Ni2": "6 O (4 at 1.88 and 2 at 2.08 Å) [NiO₆ octahedron, uneven bonds, angles 80 to 100°]", "O1": "3 Ni (1 at 1.87 and 2 at 1.88 Å) and 1 Li at 1.92 Å", "O2": "3 Ni (2 at 1.86 and 1 at 2.08 Å) and 1 Li at 1.93 Å"}, "shortest_distances_of_other_pairs_Å": {"Ni–Ni": 2.78, "Li–Ni": 3.25, "Li–Li": 3.35}, "lowest_mixture_of_other_formulas": [{"formula": "Ni7O8", "space_group": "Fm-3m", "share_of_atoms": 0.459, "formation_energy_eV_per_atom": -1.166, "structure_is_from": "our own calculations"}, {"formula": "Li2NiO3", "space_group": "C2/m", "share_of_atoms": 0.429, "formation_energy_eV_per_atom": -1.604, "structure_is_from": "the Materials Project"}, {"formula": "O2", "share_of_atoms": 0.112}], "energy_above_that_mixture_meV_per_atom": -8}, "structure": {"cell": {"a": 5.569, "b": 5.575, "c": 8.325}, "sites": [["Li", "4e", 0, 0.25, 0.6379], ["Ni", "4a", 0, 0, 0], ["Ni", "4c", 0.25, 0.25, 0.25], ["O", "8h", 0, 0.0256, 0.2238], ["O", "8i", 0.2223, 0.25, 0.0009]], "relaxed_in": "r²SCAN+U (U = 2.4 eV on Ni)", "before_relaxation": {"source": "a calculated one from the Materials Project", "space_group": "Imma", "cell": {"a": 5.561, "b": 5.583, "c": 8.307}, "sites": [["Li", "4e", 0, 0.25, 0.6364], ["Ni", "4a", 0, 0, 0], ["Ni", "4c", 0.25, 0.25, 0.25], ["O", "8h", 0, 0.0262, 0.2248], ["O", "8i", 0.2231, 0.25, 0.0017]]}}, "notes_on_the_results": {"notes": ["Through its 4 O, Li shares corners with 12 Ni. Through its 6 O, each Ni shares edges with 6 Ni, and corners with 6 Li.", "Another structure of this formula, one from the Materials Project in space group P4_332, lies 3 meV per atom below the crystal, which counts as a tie, and has nearly the same volume.", "Occupations of the d shells' natural orbitals, out of 1 for each spin, with U = 2.4 eV on Ni: Ni1, 1.00 × 2, 0.99, 0.54, 0.52 in both spins; Ni2, majority 1.00, 0.99 × 3, 0.59 and minority 1.00, 0.99 × 2, 0.36, 0.26.", "The electrons with a U may settle in several states, and this is the lowest that a search found in this cell.", "The band gap is indirect, from Γ to a point near k = (0.41, 0.5, 0.5). Both edges of the gap belong to the majority spin. The least direct gap within one spin lies at a point near k = (0.41, 0.36, 0.42). Here k is in the reciprocal axes of the conventional cell."]}, "run_times": {"relaxation_and_ground_state": ["The learned potential PET-OMat, first guess at the structure, which DFT may not use (14 atoms): 9 s on 4 vCPUs (AMD EPYC).", "r²SCAN+U single point, 9 runs (14 atoms, spin-polarised): from 3 s (48 k-points, light settings) to 62 s (384 k-points) on 4 vCPUs, summing to 3.1 min.", "r²SCAN+U search for the lowest filling of the orbitals, 3 runs (14 atoms, spin-polarised, light settings): from 9 s (3×3×3 k-mesh) to 15 s (16 k-points) on 4 vCPUs, summing to 38 s.", "r²SCAN+U relaxation (14 atoms, 144 k-points, spin-polarised, 7 steps): 23 s on 4 vCPUs (AMD EPYC 9R45).", "r²SCAN+U single point, 5 runs (14 atoms, light settings): from 8 s (144 k-points) to 23 s (216 k-points, spin-polarised) on 4 vCPUs (Intel Xeon), summing to 89 s.", "r²SCAN+U single point, 7 runs (spin-polarised, light settings): from 12 s (28 atoms, 72 k-points) to 31 s (28 atoms, 108 k-points) on 16 vCPUs (Intel Xeon), summing to 2.1 min.", "r²SCAN+U single point with band energies, 3 runs (14 atoms, 300 k-points, spin-polarised): from 18 s (bands at 15 k-points) to 41 s (bands at 176 k-points) on 4 vCPUs (Intel Xeon), summing to 90 s.", "Together these used 63 vCPU-minutes."]}}